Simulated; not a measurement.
{"formula": "K2GeSe3", "space_group": "P-1", "property": "point defect", "of": {"defect": "Se vacancy", "site": ["Se", "2i", 0.3708, 0.8132, 0.921]}, "method": {"name": "DD-RSH-CAM supercell at one k-point, with the atoms held where r²SCAN+rVV10 left them after a search in PBEsol, and corrected for its size", "program": "VASP 6.6.1, with our DFT code for the band gap and the permittivities, and pydefect 0.10.1 for the correction", "known_error": "Seven anion vacancies' levels were 0.2 eV from measured ones on average."}, "notes": ["The remaining notes are on the crystal's structure and ground state.", "The gap in r²SCAN+rVV10 is typically 20 to 30% too narrow, by our tests."], "caution": "Some of these results are doubtful; see the notes after them.", "structure": {"cell": {"a": 6.811, "b": 7.371, "c": 8.497, "alpha": 74.47, "beta": 72.64, "gamma": 66.77}, "sites": [["K", "2i", 0.1004, 0.2023, 0.1176], ["K", "2i", 0.3563, 0.5368, 0.3146], ["Ge", "2i", 0.3594, 0.0596, 0.6872], ["Se", "2i", 0.1564, 0.3874, 0.716], ["Se", "2i", 0.2761, 0.9552, 0.4705], ["Se", "2i", 0.3708, 0.8132, 0.921]], "relaxed_in": "r²SCAN+rVV10", "starting_structure": "a calculated one from the Materials Project"}, "values": {"host_band_gap_eV": 3.64, "stable_charges": [2, 1, 0], "further_charges_may_be_stable": true, "transition_levels": [{"charges": "+2/+1", "above_valence_band_eV": 0.94, "below_conduction_band_eV": 2.69}, {"charges": "+1/0", "above_valence_band_eV": 1.35, "below_conduction_band_eV": 2.29}]}, "ground_state": {"method": "r²SCAN+rVV10", "program": "our DFT code", "energy_above_hull_meV_per_atom": 0, "magnetic_order": "none"}, "notes_on_the_results": {"notes": ["Charges from +2 to 0 were calculated, in a supercell of 48 atoms whose images lie 11.6 Å apart. There, at one mean-value k-point, away from Γ, VASP relaxed seven defect structures with PBEsol, and then, with r²SCAN+rVV10, the best at each charge that the defect held. A relaxation stops, often at its first step in the second functional, once it is predicted to gain under 4 meV more in the first or 8 meV in the second, and that gain is counted. One that runs out of steps may have up to 50 meV left. The size correction (after Kumagai and Oba) uses a static permittivity of 6.7 to 8.1 by axis. Of three sites it is on the one that is lowest at a charge of +2, by 0.03 and 0.28 eV in PBEsol. Its other charges were started only there, and on another site its levels may differ.", "VASP then ran DD-RSH-CAM on three of the defect's structures and on the perfect cell, with the atoms held. Those are the states that were stable in r²SCAN or might become so, and the hybrid hasn't tested any other charge. The valence-band top is the perfect cell's highest level, moved by r²SCAN's step from its k-point to the true top, and the gap of 3.6 eV is DD-RSH-CAM's by our DFT code. DD-RSH-CAM's share of exact exchange falls from 100% at short range to 24% at long range, which is the inverse of the crystal's electronic permittivity, and is half way between at 0.4 Å.", "As the Fermi level rises through the gap, the defect's charge seems to go from +2 to +1, then 0. (+2/+1) lies 0.94 eV above the valence-band top and 2.69 eV below the conduction-band bottom. (+1/0) lies 1.35 eV above the valence-band top and 2.29 eV below the conduction-band bottom. No negative state was found to be stable in the gap.", "Counting from the valence-band top, the study from r²SCAN+rVV10's energies, in HSE06's gap of 2.7 eV, has (+2/+1) at 0.20 eV; (+1/0) at 0.65 eV. That puts (+2/+1) 2.47 eV and (+1/0) 2.01 eV below HSE06's conduction-band bottom.", "At a charge of +2, its nearest Ge (at first 2.30 Å away) moves about 0.7 Å outwards. At a charge of +1, with one unpaired electron and 94% of the atoms' spin on one Ge and three Se, its nearest Ge (at first 2.30 Å away) moves about 0.05 Å outwards. At a charge of 0, its nearest Ge (at first 2.30 Å away) moves about 0.3 Å inwards.", "No run was made at a negative charge, since the search stops where PBEsol shows no level of the defect's own for more electrons, so such a state isn't ruled out.", "The study in r²SCAN has these doubts, which the hybrid hasn't tested. A separate search, for the crystal's doping limits, found this defect lower, with a formation energy at the valence-band top of 3.50 eV at a charge of −1 and 5.91 eV at −2, though perhaps on another site. So a stable charge or a level may be missing or wrong here.", "In the study in r²SCAN, the last hole at a charge of +2 is bound hardly more deeply, if at all, than one that traps itself in the perfect crystal, which gains 0.38 eV with its self-interaction avoided. So it may belong or pass to the host, and that charge may not be stable."]}, "run_times": {"this_property": ["Our DFT code, r²SCAN DFPT permittivity and Born charges with their ground state (12 atoms, 48 k-points, further k-points of its own for the field's response): 35 s on 16 vCPUs (Intel Xeon).", "Our DFT code, RPA@r²SCAN dielectric matrix at one q-point with its ground state (12 atoms, 2 k-points, 1,538 empty bands, 150 eV screening cutoff): 26 s on 16 vCPUs (AMD EPYC).", "Our DFT code, DD-RSH-CAM single point (12 atoms, 36 k-points): 96 s on 32 vCPUs (AMD EPYC).", "Our DFT code, DD-RSH-CAM's screened stand-in single point with band energies (12 atoms, 36 k-points, bands at 3 k-points): 2.6 min on 32 vCPUs (Intel Xeon).", "Our DFT code, r²SCAN single point, 2 runs (12 atoms): 11 s (36 k-points) and 33 s (120 k-points) on 4 vCPUs (Intel Xeon 6975P-C).", "Our DFT code, r²SCAN single point with band energies, 2 runs (12 atoms): 13 s (60 k-points, bands at 4 k-points) and 25 s (36 k-points, bands at 106 k-points) on 4 vCPUs.", "Our DFT code, r²SCAN single point with band energies, 2 runs (12 atoms, 36 k-points): 9 s (bands at 45 k-points) and 24 s (bands at 53 k-points) on 16 vCPUs (AMD EPYC).", "Our DFT code, HSE06 single point with band energies (12 atoms, 36 k-points, bands at 3 k-points): 1.9 min on 32 vCPUs (AMD EPYC).", "Our DFT code, r²SCAN DFPT Γ-point phonons, permittivity and Born charges with their ground state (12 atoms, 48 k-points, further k-points of its own for the field's response): 46 s on 16 vCPUs (AMD EPYC).", "pydefect, finite-size charge corrections, 10 runs: 2 to 3 s each on 4 vCPUs (AMD EPYC), summing to 23 s.", "Its runs, timed or not, include those on the perfect crystal, and the semilocal search for the defect's structures."]}}